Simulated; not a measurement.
{"step": "Ru(acac)2(CO)2* → Ru(acac)2(CO)* + CO*", "covered_by": "C2H5*, 7 in the cell, or 4.4 a nm²", "abbreviations": {"acac": "acetylacetonate, C5H7O2"}, "face": "Ru(0001)", "about": "Part of a network of reactions for the thermal atomic layer deposition of Ru on itself. The slab was cut from the crystal at rev-vdW-DF2's lattice (a = 2.711, c = 4.276 Å), and is 6.4 Å thick, with its lowest 50% of atoms held. In rev-vdW-DF2's tests of this slab with Cl, CO and an adatom, a finer k-mesh than the energies' moved an energy of adsorption by up to 0.01 eV (0.5%), a wider cell (where the site was the same) by 0.01 eV (0.6%), and more held layers by 0.07 eV (3.3%), where the percentages are of those energies' mean size.", "method": "Plane-wave PAW DFT in our DFT code. rev-vdW-DF2 made the structures and vibrations, from starts that learned potentials proposed, and r²SCAN+rVV10, optB88-vdW and RPBE are single points on those structures. optB88-vdW is close kin to rev-vdW-DF2, so their agreement shows little. RPBE has no dispersion, so it binds large fragments too weakly, to the slab and to each other. A star marks what is adsorbed. Energies are electronic, with no zero-point energy unless they say so. PET-MAD ran with D3 dispersion. The slab is Ru100, with its lowest 50 atoms held, in a cell of 1.59 nm² by 27.5 Å, with a dipole correction. Its k-mesh is 2×2 shifted for structures and 3×3 shifted for energies, which are extrapolated from a Gaussian smearing of 0.2 eV. Each energy had a search for lower electronic states. rev-vdW-DF2's also tested for a magnet, and the other methods have spin only where it found one. In a bond or a structure the slab's atoms are marked (s) and the layer's (l), and z is from the slab's highest atom under the layer alone. Atoms count as bonded within 1.22 times the sum of their covalent radii plus 0.1 Å, and hollows of different stacking aren't told apart. Wavenumbers are with the slab held still, so by the reduced mass the stretch of a bond to one of its atoms is too low, by up to about half where that atom is much the lighter. The layer is held still too, so the stretch of a heavy atom's bond to one of its light atoms can be several times too low. The layer's copies are spectators, and whatever the equation names is added to them. Every structure has that same count, which stay whole on the slab but are arranged anew, and its energy is taken against the layer alone, as its own search arranged it, which needn't be the lowest way. What is added can squeeze the spectators into the rest of a small cell, which can cost more than on a wide face at this coverage. Only a metal atom that is added, bare or in a complex, may bond to spectators, and not if one of its ligands is their like. Any other bond to one counts as another species, and so as another step. Whether such a layer would form, or last at a process's temperature, isn't tested here. Each reactant and product is at its lowest found, in a cell of its own with the whole layer. But Ru(acac)2(CO)2* was sought by landing the free molecule, so a lower form may lie behind a barrier. A path may pass through such a form, and the values still count from the given one.", "the_layer_alone_in_rev-vdW-DF2": {"copies_by_their_bonds": {"C to 3 Ru; H to 1 Ru (×2)": 6, "C to 2 Ru; H to 1 Ru": 1}}, "search": "The learned potential PET-MAD began 18 scans and 40 guesses with the bonds half made, tried tops in 112 further arrangements of the spectators, and refined the lowest. DFT tried 1 of its lowest paths, and a lower one may exist. Moves between sites, of the spectators too, are taken to be faster than the step.", "known_errors": ["Against 15 barriers of small molecules on Ru, Rh, Ir and NiAl, derived from measurements (three are those of functionals that match molecular beams, one of them RPBE), the mean absolute error was 0.41 eV (46% of the mean size) in rev-vdW-DF2, 0.50 (55%) in r²SCAN+rVV10, 0.35 (39%) in optB88-vdW and 0.16 (18%) in RPBE. On average rev-vdW-DF2 put the 7 from the gas 0.56 eV (77%) too low, the 5 splittings on the surface 0.29 eV (31%) too low and the 3 recombinations 0.28 eV (22%) too high. In rev-vdW-DF2, 29 differences between them of over 0.2 eV (0.87 on average) were 58% off, and 86% had the right sign. So rev-vdW-DF2 missed our pass mark (0.2 eV and 25%, with differences under 50% off and 85% right in sign). RPBE met it. Trends between faces are barely tested. No measured case had a halogen, a precursor or a large ligand, or was on Mo or a silicide.", "In all 26 whole reactions that were checked against tabulated enthalpies (of metal halides, carbonyls and RuO₄), all four methods put the way from the gaseous precursor to the film too far uphill, by a mean 1.6 to 1.9 eV a molecule (47% to 57% of the mean size). Their spread doesn't show this error, and how it's shared among the steps is unknown.", "That check is of clean faces. Among spectators only two values were checked, water's binding among O on Ru and CO's barrier to burning among O on Rh (with 0.44 of a layer, against the measured 0.5), and the mean absolute error was 0.18 eV (20% of the mean size) in rev-vdW-DF2, 0.33 (37%) in r²SCAN+rVV10, 0.18 (21%) in optB88-vdW and 0.27 (30%) in RPBE. These are too few for a pass.", "A lower arrangement may exist. A fragment that is no step's reactant has seldom had such a start.", "Of 161 random states and tops on covered faces, a search twice as long from another seed found one lower by over 0.1 eV for 29 (18%), by 1.12 eV at most, and only a higher one for 25. It found one for 1 of the 2 that had none.", "In 14 random cases with no spin in the narrower cells, VASP's r²SCAN+rVV10 gave the saddles' heights over their two ends within 0.008 eV of this program's on average (1.0% of their mean size), and 0.04 eV at worst."], "outcome": "The top is a saddle that was converged on DFT's forces, with a negative curvature along its mode. DFT relaxations from its two sides gave the structures before and after it. Those could stop at 0.05 eV/Å, so either may be a shelf and no true minimum.", "top_above_the_reactants_eV": {"covered": {"rev-vdW-DF2": 0.39, "optB88-vdW": 0.36}, "clean": {"rev-vdW-DF2": 0.1, "r²SCAN+rVV10": 0.24, "optB88-vdW": 0.02, "RPBE": 0.04}}, "top_above_the_free_molecule_eV": {"covered": {"rev-vdW-DF2": -1.03, "r²SCAN+rVV10": -1.67, "optB88-vdW": -1.38, "RPBE": 3.83, "range": "5.50 eV, 278% of their mean size (0.64 eV without RPBE)", "signs": "differ, but only by RPBE's"}, "clean": {"rev-vdW-DF2": -2.78, "r²SCAN+rVV10": -3.46, "optB88-vdW": -2.74, "RPBE": 0.56}}, "rise_of_the_top_from_the_clean_face_eV": {"rev-vdW-DF2": 1.75, "r²SCAN+rVV10": 1.79, "optB88-vdW": 1.36, "RPBE": 3.26, "range": "1.90 eV, 93% of their mean size (0.43 eV without RPBE)", "signs": "agree"}, "rates": {"about": "By transition-state theory, at kT/h over the highest in free energy of the top and the two sides, with no tunnelling, diffusion or count of equivalent paths. Where two fragments meet, a constant is per site, and is to be multiplied by both coverages. The adsorbate's atoms vibrate harmonically on a rigid slab, with imaginary modes and those under 50 cm⁻¹ raised to that, which understates the entropy of what is loosely bound. They leave out the layer's own vibrations and the entropy of its arrangements. The products apart have no energy here, so no rise to them is counted.", "°C": [200, 300, 400], "forward": {"rev-vdW-DF2_zero_point_change_to_the_top_eV": 0.0, "rev-vdW-DF2_prefactor_over_the_top_at_300_°C_per_s": "5.3e+12", "log10_rate_constant_per_s": {"rev-vdW-DF2": [8.6, 9.3, 9.8], "r²SCAN+rVV10": [8.3, 9.1, 9.7], "optB88-vdW": [8.9, 9.6, 10.1], "RPBE": [6.9, 7.9, 8.7], "range": [2.0, 1.7, 1.4], "range_without_RPBE": [0.6, 0.5, 0.4]}}, "from_the_gas": {"about": "Of an ideal gas that is trapped at every collision, and then either leaves or takes this step, on 15 sites a nm². It assumes a free way to where the path begins, which may be a ready hole in the layer, so the real chance may be orders of magnitude lower.", "collisions_per_site_and_s_at_10_Pa": [4300.0, 3900.0, 3600.0], "log10_chance_per_collision_if_the_way_in_is_free": {"rev-vdW-DF2": [0.0, -0.8, -2.0], "r²SCAN+rVV10": [0.0, 0.0, 0.0], "optB88-vdW": [0.0, 0.0, -0.1], "RPBE": [-50.5, -43.4, -38.3], "range": [50.5, 43.4, 38.3], "range_without_RPBE": [0.0, 0.8, 2.0]}}}, "in_rev-vdW-DF2": {"apart": {"Ru(acac)2(CO)2*": "Ru to 1 Ru; C to 1 Ru (×4); O to 1 Ru (×3)"}, "along_the_path": {"before": {"eV_against_the_top_on_the_structures_mesh": -0.12, "parting_Ru1–C32_Å": 2.25, "bonded": "Ru to 1 Ru; C to 1 Ru (×4); O to 1 Ru (×2)"}, "top": {"eV_against_the_top_on_the_structures_mesh": 0.0, "parting_Ru1–C32_Å": 2.88, "bonded": "Ru to 1 Ru; C to 1 Ru (×3); O to 1 Ru (×2); C to 2 Ru"}, "after": {"eV_against_the_top_on_the_structures_mesh": -0.05, "parting_Ru1–C32_Å": 3.19, "bonded": "Ru to 2 Ru; C to 1 Ru (×3); O to 1 Ru (×2); C to 3 Ru"}}, "at_the_top": {"bonds_to_the_slab_Å": {"Ru1–Ru(s)": [3.01], "C6–Ru(s)": [2.24], "O7–Ru(s)": [2.09], "C8–Ru(s)": [2.22], "C10–Ru(s)": [2.23], "O15–Ru(s)": [2.06], "C32–Ru(s)": [1.9, 2.38]}, "own_bonds_Å": {"C2–C6": 1.51, "Ru1–O7": 2.05, "C6–O7": 1.39, "C6–C8": 1.43, "C8–C10": 1.47, "C10–C11": 1.52, "Ru1–O15": 2.13, "C10–O15": 1.41, "C16–C20": 1.51, "Ru1–O21": 2.06, "C20–O21": 1.28, "C20–C22": 1.4, "C22–C24": 1.41, "C24–C25": 1.51, "Ru1–O29": 2.06, "C24–O29": 1.28, "Ru1–C30": 1.82, "C30–O31": 1.17, "C32–O33": 1.19}, "bader_charge_e": -1.4, "bader_charges_e": {"Ru1": 1.16, "C2": 0.03, "C6": 0.42, "O7": -1.02, "C8": -0.11, "C10": 0.39, "C11": 0.03, "O15": -1.03, "C16": 0.02, "C20": 0.74, "O21": -1.08, "C22": -0.06, "C24": 0.76, "C25": 0.02, "O29": -1.08, "C30": 0.87, "O31": -1.15, "C32": 0.65, "O33": -1.13}, "work_function_eV": {"the_layer_alone": 3.65, "with_it": 3.71}, "wavenumbers_cm-1": "108i 52 61 76 77 84 94 99 109 115 125 129 152 166 170 194 210 223 228 239 242 252 265 270 274 284 296 307 371 381 393 422 422 427 438 458 505 526 535 557 562 584 594 598 645 658 669 769 793 824 875 923 925 933 979 988 999 1001 1009 1013 1015 1033 1119 1180 1189 1251 1252 1327 1342 1343 1346 1396 1401 1410 1415 1416 1420 1421 1426 1431 1453 1508 1540 1741 1889 2909 2932 2947 2951 2964 3003 3003 3012 3018 3046 3047 3048 3050 3105", "to_the_nearest_spectators_Å": ["H5–H(l) 1.99", "H12–H(l) 2.00", "H4–H(l) 2.06"], "structure_Å": "Ru1 0.00 0.00 2.76; C2 1.89 -3.48 2.92; H3 2.05 -2.89 3.84; H4 1.54 -4.48 3.22; H5 2.87 -3.60 2.43; C6 0.88 -2.74 2.08; O7 1.26 -1.41 1.96; C8 -0.48 -3.22 2.10; H9 -0.57 -4.21 2.55; C10 -1.76 -2.50 2.03; C11 -2.72 -2.88 3.15; H12 -3.73 -2.50 2.98; H13 -2.36 -2.45 4.11; H14 -2.76 -3.97 3.27; O15 -1.61 -1.11 1.91; C16 -0.41 -2.06 6.56; H17 0.66 -2.12 6.79; H18 -0.72 -3.05 6.19; H19 -0.96 -1.83 7.48; C20 -0.64 -1.02 5.49; O21 -0.07 -1.29 4.38; C22 -1.44 0.10 5.76; H23 -1.85 0.18 6.76; C24 -1.80 1.11 4.84; C25 -2.73 2.20 5.31; H26 -2.14 3.12 5.48; H27 -3.46 2.43 4.52; H28 -3.25 1.94 6.24; O29 -1.42 1.21 3.63; C30 1.32 0.93 3.60; O31 2.12 1.48 4.26; C32 0.06 2.65 1.64; O33 0.04 3.25 2.66; Ru(s) 0.21 1.48 0.15; Ru(s) 0.26 -3.29 0.00; Ru(s) 1.56 -0.93 -0.05; Ru(s) -2.43 -3.17 0.01; Ru(s) -1.18 -0.85 -0.09; Ru(s) -1.12 3.82 -0.07; H(l) 4.43 -2.36 2.29; H(l) -4.38 -0.78 2.19; H(l) 0.88 -5.82 1.80"}}, "notes": ["In RPBE the reactant lies above the free molecule at this structure, so barriers and rates from that state mean little there."], "doubts": ["The barrier to getting through the layer from the gas has no estimate here, and may be what limits this step."], "run_times": ["a search for a fragment's layers with the learned potential PET-MAD (226 atoms): 10,704 s on 16 vCPUs (Intel Xeon).", "anneals by molecular dynamics, and relaxations with a learned potential, and not DFT (149 atoms): 93 s on one shared H100.", "relaxations with a learned potential, and not DFT (149 atoms): 5 s on one shared H100.", "rev-vdW-DF2 relaxation of a slab in our DFT code, 5 runs (149 atoms): 205 to 1,363 s each on 16 vCPUs (AMD EPYC, Intel Xeon).", "rev-vdW-DF2 single point on a slab in our DFT code, with a search for lower electronic states, 3 runs (149 atoms): 79 to 1,358 s each on 16 vCPUs (AMD EPYC, Intel Xeon).", "a search for a fragment's poses with the learned potential PET-MAD (133 atoms): 1,183 s on 16 vCPUs (AMD EPYC).", "a search for a step's saddles with the learned potential PET-MAD, 2 runs (133 to 182 atoms): 1,164 to 3,915 s each on 16 vCPUs (AMD EPYC).", "a search for a fragment's poses among spectators with the learned potential PET-MAD (182 atoms): 1,578 s on 16 vCPUs (Intel Xeon).", "rev-vdW-DF2 search for a saddle and its ends in our DFT code, with the learned potential PET-MAD choosing the steps (182 atoms): 1,321 s on 16 vCPUs (AMD EPYC).", "r²SCAN+rVV10 single point on a slab in our DFT code, with a search for lower electronic states, 2 runs (149 to 182 atoms): 516 to 698 s each on 16 vCPUs (AMD EPYC, Intel Xeon).", "optB88-vdW single point on a slab in our DFT code, with a search for lower electronic states, 2 runs (149 to 182 atoms): 349 to 518 s each on 16 vCPUs (Intel Xeon).", "RPBE single point on a slab in our DFT code, with a search for lower electronic states, 2 runs (149 to 182 atoms): 115 to 174 s each on 16 vCPUs (AMD EPYC, Intel Xeon).", "a run of our DFT code that needed more memory (182 atoms): 1,623 s on 16 vCPUs (Intel Xeon).", "rev-vdW-DF2 single point on a slab in our DFT code, with a search for lower electronic states (182 atoms): 1,374 s on 32 vCPUs (Intel Xeon).", "rev-vdW-DF2 force constants of an adsorbate by finite differences in our DFT code, 6 runs (182 atoms): 1,521 to 3,191 s each on 16 vCPUs (AMD EPYC, Intel Xeon)."]}